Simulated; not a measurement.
{"formula": "SrZrF6", "space_group": "Fm-3m", "property": "Bader charges", "method": {"name": "r²SCAN, with Bader's analysis of the density", "program": "our DFT code", "known_error": "In our tests on over 100 crystals, our DFT code's and VASP's mean charges of an element differed by 0.01 e in the median, and by about 0.3 e at most, in perchlorates, where our DFT code's match a calculation with all the electrons."}, "notes": ["A Bader charge is not an oxidation state: in a salt it's usually smaller, and in an alloy it also counts how the atoms share the space.", "Our own script averages the atoms' charges, and gives any maximum of the density on a bond between two like atoms of a non-metal or metalloid to those atoms.", "The remaining notes are on the crystal's structure and ground state.", "The gap of a halide in r²SCAN is typically 25 to 35% too narrow, by our tests."], "caution": "The crystal's structure or ground state is in some doubt; see the notes after the results.", "values": {"mean_charges_e": {"Sr": 1.77, "Zr": 2.9, "F": -0.78}, "mean_basin_volumes_Å3": {"Sr": 17.9, "Zr": 9.8, "F": 18.2}}, "structure": {"cell": {"a": 8.864}, "sites": [["Sr", "4a", 0, 0, 0], ["Zr", "4b", 0.5, 0.5, 0.5], ["F", "24e", 0.2726, 0, 0]], "relaxed_in": "r²SCAN", "starting_structure": "a calculated one from the Alexandria database"}, "ground_state": {"method": "r²SCAN", "program": "our DFT code", "energy_above_hull_meV_per_atom": 58, "magnetic_order": "none"}, "notes_on_the_results": {"notes": ["The basins leave out 21% of the cell, where the density is under 0.001 electrons per bohr³.", "The remaining notes are on the crystal's structure and ground state.", "The crystal's relaxation began in space group C2/m with 8 atoms in the primitive cell, and ended within 0.03 Å of the higher symmetry of space group Fm-3m.", "The crystal lies 58 meV per atom above another structure of this formula, one from the Materials Project in space group Cmme."]}, "run_times": {"this_property": ["Our DFT code, r²SCAN single point with Bader charges (8 atoms, 6×6×6 k-mesh): 21 s on 4 vCPUs (Intel Xeon)."]}}